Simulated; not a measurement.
{"formula": "HfTiC2", "space_group": "R-3m", "property": "plasma frequency and Fermi velocity", "method": {"name": "r²SCAN", "program": "The DFT code and BoltzTraP2 26.3.1", "known_error": "In our tests on 28 metals, its plasma frequencies missed the measured ones by 13% in the median and were mostly too high, most of all in the magnets Fe and FeSn, at 1.7 and 2.6 times the measured."}, "notes": ["BoltzTraP2 interpolated the bands from 1248 irreducible k-points. The sums over the Fermi surface are at 300 K, without spin–orbit coupling. The plasma frequency is Drude's, unscreened. All electrons are taken to have one mean free path λ, which isn't calculated. Correlations that make electrons heavier are left out."], "structure": {"cell": {"a": 3.182, "c": 15.513}, "sites": [["Hf", "3a", 0, 0, 0], ["Ti", "3b", 0, 0, 0.5], ["C", "6c", 0, 0, 0.246]], "relaxed_in": "r²SCAN", "starting_structure": "a calculated one from the Materials Project"}, "values": {"plasma_frequency_eV": 3.79, "rms_fermi_velocity_1e5_m_per_s": 7.12, "resistivity_times_mean_free_path_1e-16_ohm_m2": 25.1, "lowest_plasma_frequency_eV": 3.74, "highest_plasma_frequency_eV": 3.89, "resistivity_times_mean_free_path_along_best_axis_1e-16_ohm_m2": 23.4, "resistivity_times_mean_free_path_along_worst_axis_1e-16_ohm_m2": 26.0}, "ground_state": {"method": "r²SCAN", "program": "dft", "energy_above_hull_meV_per_atom": 47, "magnetic_order": "none"}, "notes_on_the_results": {"notes": ["The plasma frequency is 3.74 eV in the ab plane and 3.89 along c, with a root mean square of 3.79.", "The resistivity times λ is 26.0 × 10⁻¹⁶ Ω m² in the ab plane and 23.4 along c, with a harmonic mean of 25.1."]}, "run_times": {"this_property": ["r²SCAN single point with band energies, 5 runs (4 atoms, 864 k-points): from 5 s (bands at 169 k-points) to 11 s (bands at 1,248 k-points) on 4 vCPUs, summing to 41 s.", "BoltzTraP2, band interpolation and Boltzmann transport, 3 runs (4 atoms, 4 bands): from 8 s (169 irreducible k-points) to 17 s (1,248 irreducible k-points) on 4 vCPUs (AMD EPYC), summing to 34 s.", "Together these used 5.0 vCPU-minutes."]}}